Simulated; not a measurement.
{"series": "Guests put into the same voids of amorphous TaB₂, in which only the guest changes", "guest": "Nb", "host": "amorphous TaB₂", "what": "One extra Nb atom, put in turn into each cell's roomiest void and the roomiest that lies 4.5 Å or more from that, and the lowest way that was found out of the place in which it comes to rest. That can be the site of a host atom, which it has pushed away. These are single hops, often uphill or with neighbours moving too, and not a path across the film.", "method": "Plane-wave PAW DFT in our DFT code, in neutral cells at the host's own lattice, with a Gaussian smearing of 0.1 eV and no vibrational terms. r²SCAN relaxed the atoms to about 0.025 eV/Å, and ran climbing-image elastic bands to 0.06, at the one k-point (¼, ¼, ¼) and without the program's default test that a top has only one unstable direction. Its energies are single points with a search for lower electronic states, on a shifted 2×2×2 mesh, with a smooth cutoff centred on 510 eV, and are extrapolated to no smearing. PBEsol and RPBE have the same structures, scaled to the host's volume in that functional, with no relaxation or search of their own, so a very low barrier can come out negative. They start from r²SCAN's state, or for a foreign guest from V to Ni afresh, with a moment on it.", "search": "The learned potential PET-MAD-S 1.6 let the guest fall, up to six times, to any lower state that it found within 2 Å or behind a barrier under 0.3 eV. It then pulled it in up to 16 directions until it rested in a well 2 Å or more away, and relaxed up to six of those paths. r²SCAN ran up to four of the lowest. From r²SCAN's start, another learned potential then made bands to up to 32 points around the guest, and r²SCAN ran up to three of the lowest. Where r²SCAN met a lower start, both searches proposed again from there, for up to six rounds in all. r²SCAN's lowest band from the last start that moves the guest 1.8 Å or more is given, with any that ends in a well preferred.", "definitions": "The solution energy is the cell's with the guest, less the host's and that of an atom of the guest's element. Where the host relaxed to a lower state once the guest was taken out, that state is the reference (host_settled_by_eV). The barrier is the path's top over its start, and the top over the element is the sum of those two. Any settling of the glass along the path counts in its top and end. An element's reference is its crystal, relaxed in each functional: body-centred cubic Nb. A rate is (kT/h) exp(−barrier/kT), with that prefactor assumed, for a guest that is already at the start. It ignores the hop back, and so is no rate of diffusion. Neighbours lie within 0.45 Å of the sum of the two covalent radii. Charges and volumes are Bader's, and are null where the program warned of unstable basins at or beside the guest, and for Be, whose charges proved erratic. Moments are Hirshfeld's, and in a host that is otherwise no magnet a small one on the cell alone may be an artefact. atoms_near lists those within 3.6 Å of the guest, by their x, y and z from it in Å. band is at the one k-point, and gives each image's distance of the guest from its start in Å, and its energy in eV. Of the other bands, an unfinished one was usually stopped as too high, so its top is no saddle, and one to no well ends under 0.05 eV below its top. band's_warnings are the program's own codes. estimated_change_at_a_relaxed_volume_eV comes from the pressures and the bulk modulus, and isn't included in any value.", "lab_check": "This missed its check. It rests on three loose measurements of Cu's activation energy, with a mark of 25% on average. The last probably includes the energy of solution, and our mean top over the element is 58% under it. We found no value that we could use for amorphous Ta–N, Ta–Si–N, Ti–Si–N, W–N or a carbide. In 32 scored cases in metallic glasses the same barrier was on average 53% off, and too low in all. So these single hops' barriers and rates shouldn't be taken for those of long-range diffusion. No solution energy was checked.", "known_errors": "Sites differ, so in nitrides and carbides a case's mean solution energy has a standard error of about 0.24 eV (34% of its typical size), and its mean barrier one of 0.23 eV (18%). In other hosts those are 0.16 eV (26%) and 0.18 eV (16%). A missed path leaves a barrier too high, and a missed site leaves a solution energy too high and usually its barrier too low. A settling of the glass that no run exposed counts as binding, and leaves a solution energy too low. The later rounds of the search lowered the first round's top by over 0.1 eV in 161 of 791 voids. In 5% of hops the motion across the top is chiefly the host's, so the barrier of the guest's own step may differ. In 15 cases, a search twice as hard from another seed moved 90 solution energies by a mean of 0.24 eV (31% of their mean size): 22 down and 14 up by over 0.1 eV, and at worst by 2.0. It moved 88 barriers by a mean of 0.29 eV (22% of their mean size): 22 down and 24 up by over 0.1 eV, and at worst by 2.5. It moved those 15 cases' mean barriers by a mean of 0.16 eV (12% of their mean size). Going from the one k-point to the mesh moved 1309 barriers of voids and vacancies by a mean of 0.05 eV (5% of their mean size), and a 3×3×3 mesh then moved 16 voids' barriers by a mean of 0.02 eV (1% of their mean size). VASP's r²SCAN, on the same structures, differed from 23 barriers by a mean of 0.005 eV (0.5% of their mean size). The test of a top's order left 13 voids' barriers unchanged, 12 of them in metallic glasses. Three more, in trial cells of nitrides, gave no comparison, as the repeat found a lower start. No larger cell was tried.", "the_host": {"cells": "3 periodic cells with no surface, chosen from four or five for a low energy and no strong Bragg peak, though so small a cell can be partly ordered or demixed. Learned potentials quenched them from the melt (NEP89, under 1 GPa, at about 40 K/ps). The learned PET-MAD-S 1.6 annealed each briefly and kept whichever of 520 or more local disturbances, swaps of unlike atoms among them, lowered it, and r²SCAN relaxed it to about zero stress. Such a glass can still settle further, and a deposited film can be more porous, less pure or crystalline.", "atoms_in_a_cell": {"B": 80, "Ta": 40}, "in_r²SCAN_without_spin": {"density_g_cm3": 11.28, "one_cell's_rough_bulk_modulus_GPa": 250, "states_at_the_Fermi_level_per_eV_and_atom": 0.24, "mean_Bader_charges_e": {"B": -0.72, "Ta": 1.44}}}, "over_the_voids": {"solution_energy_eV": {"count": 6, "mean": {"r²SCAN": -0.26, "PBEsol": -0.5, "RPBE": -0.27}, "r²SCAN's_range": [-0.77], "r²SCAN's_standard_error": 0.15, "methods'_agreement_beyond_0.05_eV": {"on_each_member's_sign": {"agree": 4, "disagree": 2}, "on_each_pair's_order": {"agree": 12, "disagree": 2, "too_close_to_tell": 1}}}, "barrier_eV": {"count": 6, "mean": {"r²SCAN": 3.15, "PBEsol": 3.25}, "r²SCAN's_range": [2.54, 3.92], "r²SCAN's_standard_error": 0.21, "methods'_agreement_beyond_0.05_eV": {"on_each_member's_sign": {"agree": 6, "disagree": 0}, "on_each_pair's_order": {"agree": 13, "disagree": 1, "too_close_to_tell": 1}}}, "top_over_the_element_eV": {"count": 6, "mean": {"r²SCAN": 2.89, "PBEsol": 2.75, "RPBE": 2.69}, "r²SCAN's_range": [2.47, 3.83], "r²SCAN's_standard_error": 0.2, "methods'_agreement_beyond_0.05_eV": {"on_each_member's_sign": {"agree": 6, "disagree": 0}, "on_each_pair's_order": {"agree": 12, "disagree": 2, "too_close_to_tell": 1}}}}, "voids": [{"cell": 1, "solution_energy_eV": {"r²SCAN": -0.56, "PBEsol": -0.95, "RPBE": -0.61}, "barrier_eV": {"r²SCAN": 3.03, "PBEsol": 3.15, "RPBE": 2.91}, "top_over_the_element_eV": {"r²SCAN": 2.47, "PBEsol": 2.2, "RPBE": 2.3}, "end_over_start_eV": {"r²SCAN": 0.9, "PBEsol": 1.07, "RPBE": 0.88}, "log10_of_the_hop's_rate_per_s": {"100 °C": {"r²SCAN": -28.1, "PBEsol": -29.6, "RPBE": -26.4, "spread": 3.2}, "400 °C": {"r²SCAN": -9.6, "PBEsol": -10.4, "RPBE": -8.7, "spread": 1.7}}, "in_r²SCAN": {"start's_distance_from_the_void_Å": 0.6, "at_the_start": {"neighbours": {"B": {"count": 9, "shortest_Å": 2.23, "mean_Å": 2.36}, "Ta": {"count": 8, "shortest_Å": 2.63, "mean_Å": 3.11}}, "charge_e": 1.22, "volume_Å³": 11.6, "moment_μB": 0.0, "atoms_near": "B -0.88 0.08 2.04; B -2.09 0.31 0.77; B 2.27 -0.18 0.25; B -1.99 -1.10 -0.40; B 0.24 1.34 -1.98; B 1.62 -1.77 0.26; B 1.67 0.96 1.45; B -1.14 1.70 1.32; B 0.56 2.21 1.13; Ta 1.55 -0.92 -1.92; Ta 1.06 -1.24 2.47; Ta 2.06 2.02 -0.70; Ta -2.29 0.79 -1.76; B -0.28 0.08 -3.02; Ta -0.25 -3.12 -0.22; Ta -0.70 3.08 -0.75; Ta -2.13 -1.86 1.89; B -3.48 -0.21 -0.06; Ta -1.43 -1.96 -2.63"}, "host_atoms_displaced_over_1_Å_at_the_start": {}, "rise_in_the_cell's_pressure_on_insertion_GPa": 2.27, "estimated_change_at_a_relaxed_volume_eV": {"solution_energy": -0.07, "barrier": -0.11}, "at_the_top": {"neighbours": {"B": {"count": 7, "shortest_Å": 2.18, "mean_Å": 2.38}, "Ta": {"count": 9, "shortest_Å": 2.77, "mean_Å": 3.28}}, "charge_e": 1.05, "volume_Å³": 13.7, "moment_μB": 0.0, "atoms_near": "B -0.73 -1.99 0.52; B 1.61 0.97 -1.13; B -0.87 -0.09 2.03; B 0.94 -0.33 -2.05; B -1.94 -0.90 0.89; B 0.19 1.24 2.27; Ta 0.56 2.70 0.25; B -0.66 -0.33 -2.80; Ta -2.32 1.47 -0.95; Ta 2.61 -1.28 -0.77; Ta -0.26 -2.48 -1.72; B 0.47 -0.37 3.01; B -2.20 -0.99 -2.31; Ta -1.87 2.10 1.83; Ta 0.19 1.88 -2.78; B -3.17 0.34 1.09; B 1.84 1.87 2.19; B 3.28 -0.63 1.28; Ta 3.22 1.55 0.33"}, "moving_most_across_the_top": "the guest", "at_the_end": {"neighbours": {"B": {"count": 9, "shortest_Å": 2.23, "mean_Å": 2.36}, "Ta": {"count": 7, "shortest_Å": 2.73, "mean_Å": 3.16}}, "charge_e": 1.27, "volume_Å³": 11.9, "moment_μB": 0.0}, "jump_Å": 2.64, "neighbours_left_behind": 10, "other_atoms_that_moved_over_1_Å": ["Ta 2.3"], "band": [[0.0, 0.0], [0.0, 1.13], [0.1, 1.0], [0.1, 2.04], [0.1, 1.73], [0.7, 2.44], [1.6, 3.15], [2.3, 2.46], [2.7, 1.15], [2.7, 0.98], [2.6, 0.61]], "other_bands'_tops_eV": ["4.03 (unfinished)", "5.06 (unfinished)", "5.13 (unfinished)", "5.91 (unfinished)"], "moved_with_spin": false, "rise_in_the_cell's_pressure_from_start_to_top_GPa": 1.29}}, {"cell": 1, "solution_energy_eV": {"r²SCAN": -0.39, "PBEsol": -0.82, "RPBE": -0.43}, "barrier_eV": {"r²SCAN": 2.98, "PBEsol": 3.34, "RPBE": 2.86}, "top_over_the_element_eV": {"r²SCAN": 2.59, "PBEsol": 2.52, "RPBE": 2.43}, "end_over_start_eV": {"r²SCAN": 2.88, "PBEsol": 3.3, "RPBE": 2.77}, "log10_of_the_hop's_rate_per_s": {"100 °C": {"r²SCAN": -27.4, "PBEsol": -32.2, "RPBE": -25.7, "spread": 6.5}, "400 °C": {"r²SCAN": -9.2, "PBEsol": -11.8, "RPBE": -8.3, "spread": 3.5}}, "in_r²SCAN": {"start's_distance_from_the_void_Å": 0.6, "at_the_start": {"neighbours": {"B": {"count": 9, "shortest_Å": 2.16, "mean_Å": 2.32}, "Ta": {"count": 7, "shortest_Å": 2.85, "mean_Å": 3.06}}, "charge_e": 1.25, "volume_Å³": 11.2, "moment_μB": 0.0, "atoms_near": "B 1.80 -0.61 1.03; B 0.67 0.78 -1.95; B -1.33 0.05 1.84; B 0.36 -0.81 2.10; B 0.62 2.11 -0.65; B -2.28 0.25 0.29; B -1.84 -0.81 -1.16; B -0.59 -2.09 -1.10; B 0.05 0.97 2.38; Ta -1.18 2.39 1.00; Ta 2.72 0.58 -0.84; Ta -1.47 1.61 -1.95; Ta -1.96 -2.00 0.88; B 1.53 -0.63 -2.50; Ta 1.24 -2.80 0.24; Ta 1.69 2.28 1.51; B 0.89 -2.31 -2.10; Ta -0.65 -1.09 -3.27; B -0.10 -2.45 2.54; B 3.26 -1.36 0.37; B 3.27 0.10 1.45"}, "host_atoms_displaced_over_1_Å_at_the_start": {}, "rise_in_the_cell's_pressure_on_insertion_GPa": 2.01, "estimated_change_at_a_relaxed_volume_eV": {"solution_energy": -0.05, "barrier": -0.25}, "at_the_top": {"neighbours": {"B": {"count": 9, "shortest_Å": 2.21, "mean_Å": 2.45}, "Ta": {"count": 6, "shortest_Å": 2.56, "mean_Å": 2.95}}, "charge_e": 1.05, "volume_Å³": 12.4, "moment_μB": 0.0}, "moving_most_across_the_top": "B, 2.3 Å from the guest", "at_the_end": {"neighbours": {"B": {"count": 8, "shortest_Å": 2.34, "mean_Å": 2.5}, "Ta": {"count": 7, "shortest_Å": 2.59, "mean_Å": 3.06}}, "charge_e": 0.93, "volume_Å³": 13.0, "moment_μB": 0.0}, "jump_Å": 2.14, "neighbours_left_behind": 8, "other_atoms_that_moved_over_1_Å": ["B 1.8", "B 1.6", "B 1.4"], "band": [[0.0, 0.0], [0.1, 0.71], [0.1, 1.06], [0.1, 1.82], [0.3, 2.19], [0.6, 2.29], [0.9, 2.23], [1.1, 2.56], [1.5, 2.88], [1.7, 2.73], [2.1, 2.68]], "other_bands'_tops_eV": ["3.52", "3.37 (unfinished)", "3.44 (unfinished)", "6.04 (unfinished)"], "moved_with_spin": false, "rise_in_the_cell's_pressure_from_start_to_top_GPa": 2.62}}, {"cell": 2, "doubts": ["Some of these results are doubtful; see the notes after them."], "solution_energy_eV": {"r²SCAN": -0.09, "PBEsol": -0.25, "RPBE": -0.06}, "barrier_eV": {"r²SCAN": 3.92, "PBEsol": 4.11, "RPBE": 3.61}, "top_over_the_element_eV": {"r²SCAN": 3.83, "PBEsol": 3.86, "RPBE": 3.55}, "end_over_start_eV": {"r²SCAN": 2.43, "PBEsol": 2.91, "RPBE": 2.35}, "log10_of_the_hop's_rate_per_s": {"100 °C": {"r²SCAN": -40.1, "PBEsol": -42.6, "RPBE": -35.9, "spread": 6.7}, "400 °C": {"r²SCAN": -16.2, "PBEsol": -17.6, "RPBE": -13.9, "spread": 3.7}}, "in_r²SCAN": {"start's_distance_from_the_void_Å": 0.9, "at_the_start": {"neighbours": {"B": {"count": 8, "shortest_Å": 2.25, "mean_Å": 2.41}, "Ta": {"count": 8, "shortest_Å": 2.65, "mean_Å": 3.03}}, "charge_e": 1.05, "volume_Å³": 12.3, "moment_μB": 0.0, "atoms_near": "B -1.80 -0.48 -1.27; B 1.51 -1.67 0.32; B -0.22 -1.96 1.21; B 2.31 -0.02 0.75; B 0.94 1.34 -1.86; B -2.43 0.52 0.05; B 2.00 1.46 -0.31; B -1.58 1.71 1.05; Ta 0.71 1.92 1.68; Ta -1.42 1.98 -1.29; Ta -0.10 -2.52 -1.27; Ta 2.38 -0.66 -1.77; Ta -2.59 -1.75 0.53; Ta -1.46 -0.27 2.81; B 0.94 2.90 -0.98; Ta 1.43 -1.00 2.69; Ta -0.53 0.03 -3.34"}, "host_atoms_displaced_over_1_Å_at_the_start": {"B": 3}, "rise_in_the_cell's_pressure_on_insertion_GPa": 3.25, "estimated_change_at_a_relaxed_volume_eV": {"solution_energy": -0.17, "barrier": -0.32}, "at_the_top": {"neighbours": {"B": {"count": 6, "shortest_Å": 2.16, "mean_Å": 2.3}, "Ta": {"count": 8, "shortest_Å": 2.59, "mean_Å": 3.04}}, "charge_e": 1.02, "volume_Å³": 12.3, "moment_μB": 0.0}, "moving_most_across_the_top": "B, 5.8 Å from the guest", "at_the_end": {"neighbours": {"B": {"count": 8, "shortest_Å": 2.22, "mean_Å": 2.46}, "Ta": {"count": 7, "shortest_Å": 2.6, "mean_Å": 3.02}}, "charge_e": 0.98, "volume_Å³": 13.2, "moment_μB": 0.0}, "jump_Å": 2.91, "neighbours_left_behind": 9, "other_atoms_that_moved_over_1_Å": ["B 2.9", "B 2.2", "B 1.9", "B 1.6", "B 1.6", "Ta 1.5", "B 1.3", "B 1.1", "B 1.1"], "band": [[0.0, 0.0], [0.6, 2.07], [1.7, 3.13], [1.8, 4.09], [1.8, 3.35], [1.8, 3.35], [1.9, 3.16], [1.8, 3.28], [1.9, 3.09], [1.9, 3.53], [2.9, 2.32]], "other_bands'_tops_eV": ["4.59 (unfinished)", "4.88 (unfinished)", "7.12 (unfinished)"], "proposed_paths_that_gave_no_band": 1, "moved_with_spin": false, "rise_in_the_cell's_pressure_from_start_to_top_GPa": 2.4}, "notes_on_the_results": {"doubts": ["The motion across the top is chiefly that of other atoms, so the barrier of the hopping atom's own step may differ."]}}, {"cell": 2, "took_the_site_of_a_host_atom": "Ta", "solution_energy_eV": {"r²SCAN": -0.77, "PBEsol": -0.7, "RPBE": -0.71}, "barrier_eV": {"r²SCAN": 3.59, "PBEsol": 3.64, "RPBE": 3.46}, "top_over_the_element_eV": {"r²SCAN": 2.83, "PBEsol": 2.94, "RPBE": 2.76}, "end_over_start_eV": {"r²SCAN": 3.2, "PBEsol": 3.19, "RPBE": 2.98}, "log10_of_the_hop's_rate_per_s": {"100 °C": {"r²SCAN": -35.6, "PBEsol": -36.2, "RPBE": -33.9, "spread": 2.3}, "400 °C": {"r²SCAN": -13.7, "PBEsol": -14.1, "RPBE": -12.8, "spread": 1.3}}, "in_r²SCAN": {"start's_distance_from_the_void_Å": 1.5, "at_the_start": {"neighbours": {"B": {"count": 10, "shortest_Å": 2.28, "mean_Å": 2.52}, "Ta": {"count": 8, "shortest_Å": 2.81, "mean_Å": 3.15}}, "charge_e": 1.32, "volume_Å³": 12.1, "moment_μB": 0.0}, "host_atoms_displaced_over_1_Å_at_the_start": {"B": 6, "Ta": 1}, "rise_in_the_cell's_pressure_on_insertion_GPa": 4.01, "estimated_change_at_a_relaxed_volume_eV": {"solution_energy": -0.25, "barrier": -0.17}, "at_the_top": {"neighbours": {"B": {"count": 8, "shortest_Å": 2.18, "mean_Å": 2.4}, "Ta": {"count": 7, "shortest_Å": 2.7, "mean_Å": 3.06}}, "charge_e": 1.12, "volume_Å³": 12.4, "moment_μB": 0.0, "atoms_near": "B -1.22 1.79 -0.19; B 0.47 -2.09 -0.49; B 0.66 -1.72 1.24; B -0.06 1.49 -1.66; B -0.44 -0.79 2.10; B -0.81 -1.73 -1.53; Ta 1.00 2.48 0.37; B -2.34 -0.92 -1.18; Ta 1.23 -0.91 -2.33; Ta -1.08 1.43 2.19; Ta -1.55 -2.29 0.68; B 2.73 0.37 -0.84; B 1.74 1.48 -1.86; Ta 2.64 -1.80 0.05; B 3.14 0.51 0.88; B -2.17 -0.65 2.41; B 0.73 -3.26 0.69; Ta 1.99 -0.65 2.70; B -0.86 3.33 -0.67"}, "moving_most_across_the_top": "the guest", "at_the_end": {"neighbours": {"B": {"count": 10, "shortest_Å": 2.29, "mean_Å": 2.41}, "Ta": {"count": 8, "shortest_Å": 2.7, "mean_Å": 3.19}}, "charge_e": 1.36, "volume_Å³": 11.7, "moment_μB": 0.0}, "jump_Å": 2.93, "neighbours_left_behind": 12, "other_atoms_that_moved_over_1_Å": ["Ta 2.4", "B 1.2"], "band": [[0.0, 0.0], [0.2, 0.94], [0.4, 1.68], [0.8, 3.58], [0.9, 2.92], [1.9, 3.87], [2.6, 3.32], [2.9, 2.86], [3.0, 2.54], [2.9, 3.3], [2.9, 3.38]], "band's_warnings": ["neb_end_point"], "other_bands'_tops_eV": ["4.58 (unfinished)", "4.61 (unfinished)", "7.27 (unfinished)"], "moved_with_spin": false, "rise_in_the_cell's_pressure_from_start_to_top_GPa": 1.24}}, {"cell": 3, "solution_energy_eV": {"PBEsol": -0.17, "RPBE": 0.07}, "barrier_eV": {"r²SCAN": 2.54, "PBEsol": 2.62, "RPBE": 2.32}, "top_over_the_element_eV": {"r²SCAN": 2.68, "PBEsol": 2.46, "RPBE": 2.39}, "end_over_start_eV": {"r²SCAN": 1.94, "PBEsol": 1.98, "RPBE": 1.69}, "log10_of_the_hop's_rate_per_s": {"100 °C": {"r²SCAN": -21.5, "PBEsol": -22.5, "RPBE": -18.5, "spread": 4.0}, "400 °C": {"r²SCAN": -5.9, "PBEsol": -6.5, "RPBE": -4.2, "spread": 2.3}}, "in_r²SCAN": {"start's_distance_from_the_void_Å": 1.5, "at_the_start": {"neighbours": {"B": {"count": 8, "shortest_Å": 2.2, "mean_Å": 2.41}, "Ta": {"count": 7, "shortest_Å": 2.64, "mean_Å": 3.11}}, "charge_e": 1.11, "volume_Å³": 12.7, "moment_μB": 0.0, "atoms_near": "B 1.15 -0.82 1.69; B 0.29 -2.04 0.90; B 1.90 0.26 -1.38; B -0.72 -1.33 -1.86; B 1.00 -1.16 -1.89; B 0.46 0.61 2.36; B -2.48 0.29 0.45; B 0.83 1.64 -1.89; Ta 2.15 1.30 0.83; Ta -1.78 1.09 -1.65; Ta -1.91 -1.88 0.04; Ta 2.75 -1.58 0.16; B -1.25 0.91 2.83; B -2.47 -0.22 2.11; Ta -0.64 -1.37 3.10; Ta 0.00 2.81 2.15"}, "host_atoms_displaced_over_1_Å_at_the_start": {"B": 2}, "rise_in_the_cell's_pressure_on_insertion_GPa": 2.89, "estimated_change_at_a_relaxed_volume_eV": {"solution_energy": -0.12, "barrier": -0.17}, "at_the_top": {"neighbours": {"B": {"count": 7, "shortest_Å": 2.26, "mean_Å": 2.53}, "Ta": {"count": 6, "shortest_Å": 2.55, "mean_Å": 3.02}}, "charge_e": 1.05, "volume_Å³": 13.4, "moment_μB": 0.0, "atoms_near": "B -0.71 1.07 -1.87; B 1.69 -1.42 -0.70; B 0.19 -1.79 -1.62; B -1.73 1.46 1.07; Ta -1.98 -0.99 -1.26; Ta 2.10 -0.23 1.43; B -2.08 1.36 -0.63; Ta -0.09 2.71 -0.32; B -0.26 -0.44 -2.74; B 0.78 -2.15 1.76; Ta -0.20 1.18 2.69; B 1.62 2.11 1.33; B -2.51 -1.34 0.97; B 0.29 -1.00 2.83; B 2.99 1.57 0.37; B -0.98 -3.04 -1.41; B 1.37 -2.99 -1.33"}, "moving_most_across_the_top": "the guest", "at_the_end": {"neighbours": {"B": {"count": 6, "shortest_Å": 2.22, "mean_Å": 2.37}, "Ta": {"count": 8, "shortest_Å": 2.58, "mean_Å": 3.0}}, "charge_e": 0.82, "volume_Å³": 13.9, "moment_μB": 0.0}, "jump_Å": 2.85, "neighbours_left_behind": 10, "other_atoms_that_moved_over_1_Å": ["B 1.5", "B 1.1", "Ta 1.1"], "band": [[0.0, 0.0], [0.1, 0.64], [0.1, 0.98], [0.2, 0.37], [0.8, 0.37], [1.3, 1.3], [1.4, 1.86], [1.8, 2.57], [2.3, 2.17], [2.8, 2.16], [2.9, 2.07]], "other_bands'_tops_eV": ["2.67", "4.02 (unfinished)", "4.12 (unfinished)"], "moved_with_spin": false, "rise_in_the_cell's_pressure_from_start_to_top_GPa": 1.59}}, {"cell": 3, "solution_energy_eV": {"PBEsol": -0.11, "RPBE": 0.11}, "barrier_eV": {"PBEsol": 2.66, "RPBE": 2.63}, "top_over_the_element_eV": {"PBEsol": 2.54, "RPBE": 2.73}, "end_over_start_eV": {"PBEsol": 1.11, "RPBE": 1.16}, "log10_of_the_hop's_rate_per_s": {"100 °C": {"r²SCAN": -25.4, "PBEsol": -23.0, "RPBE": -22.6, "spread": 2.8}, "400 °C": {"r²SCAN": -8.1, "PBEsol": -6.7, "RPBE": -6.5, "spread": 1.6}}, "in_r²SCAN": {"start's_distance_from_the_void_Å": 0.6, "at_the_start": {"neighbours": {"B": {"count": 9, "shortest_Å": 2.21, "mean_Å": 2.43}, "Ta": {"count": 7, "shortest_Å": 2.68, "mean_Å": 2.99}}, "charge_e": 1.11, "volume_Å³": 11.9, "moment_μB": 0.0, "atoms_near": "B -1.92 -0.32 -1.05; B -1.56 1.44 -0.79; B 2.16 -0.23 0.67; B 1.29 1.17 1.49; B -0.49 0.85 2.08; B -0.88 -1.77 -1.43; B -1.19 -0.83 2.16; Ta 1.07 -2.33 0.76; B -0.30 2.12 -1.66; Ta 2.04 1.58 -0.85; B 0.81 -2.06 -1.62; Ta -0.56 0.20 -2.80; Ta -2.57 0.78 1.11; Ta -0.07 2.93 0.70; Ta -2.23 -2.26 0.44; B 1.85 0.24 -2.66; B -0.70 -2.55 2.29; Ta 3.04 -1.21 -1.33"}, "host_atoms_displaced_over_1_Å_at_the_start": {"B": 1}, "rise_in_the_cell's_pressure_on_insertion_GPa": 3.17, "estimated_change_at_a_relaxed_volume_eV": {"solution_energy": -0.15, "barrier": 0.0}, "at_the_top": {"neighbours": {"B": {"count": 8, "shortest_Å": 2.11, "mean_Å": 2.53}, "Ta": {"count": 8, "shortest_Å": 2.58, "mean_Å": 3.08}}, "charge_e": 1.03, "volume_Å³": 12.8, "moment_μB": 0.0}, "moving_most_across_the_top": "the guest", "at_the_end": {"neighbours": {"B": {"count": 8, "shortest_Å": 2.19, "mean_Å": 2.34}, "Ta": {"count": 7, "shortest_Å": 2.59, "mean_Å": 3.01}}, "charge_e": 1.12, "volume_Å³": 11.7, "moment_μB": 0.0}, "jump_Å": 3.25, "neighbours_left_behind": 10, "other_atoms_that_moved_over_1_Å": ["B 2.6", "B 1.6", "B 1.5"], "band": [[0.0, 0.0], [0.0, 1.05], [0.3, 1.39], [1.3, 2.41], [1.6, 1.91], [1.7, 1.35], [1.8, 1.4], [1.7, 2.17], [2.4, 2.83], [3.1, 1.59], [3.2, 1.27]], "other_bands'_tops_eV": ["3.92 (unfinished)"], "moved_with_spin": false, "rise_in_the_cell's_pressure_from_start_to_top_GPa": 0.01}}], "run_times": ["a search for paths on the learned potential PET-MAD-S 1.6 (121 atoms): 5,460 s on 16 vCPUs (Intel Xeon).", "r²SCAN relaxations and elastic bands in our DFT code, for a guest in a void, 13 runs (121 atoms): 18 to 211 s each on one H100.", "searches for saddles and their ends with a learned potential, and not DFT, 6 runs (121 atoms): 58 to 151 s each on one shared H100.", "searches for lower electronic states, and single points in r²SCAN, PBEsol and RPBE, in our DFT code, 7 runs (120 to 121 atoms): 26 to 73 s each on one H100.", "a search for paths on the learned potential PET-MAD-S 1.6 (121 atoms): 2,171 s on 4 vCPUs (Intel Xeon).", "r²SCAN relaxation of an element's crystal in our DFT code (1 atoms): 9 s on 8 vCPUs (AMD EPYC).", "PBEsol relaxation of an element's crystal in our DFT code (1 atoms): 7 s on 8 vCPUs (AMD EPYC).", "RPBE relaxation of an element's crystal in our DFT code (1 atoms): 6 s on 8 vCPUs (AMD EPYC).", "searches for lower electronic states, and single points in r²SCAN, PBEsol and RPBE, in our DFT code, 3 runs (120 atoms): 27 to 29 s each on one H200."]}